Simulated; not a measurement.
{"formula": "Pd4AgB", "space_group": "Immm", "property": "relaxed structure and formation energy", "method": {"name": "r²SCAN", "program": "dft", "known_error": "On alloys and other crystals with few anions or none in our tests, it missed measured formation enthalpies by 0.05 eV per atom and volumes by 1.5% on average. Its competing phases and elements may have used any of our builds. Put on one zero, their energies agreed within 0.13 meV per atom in nine of ten, but about one magnetic run in fifty ended in another state."}, "notes": ["A learned potential took the relaxation's first steps, and DFT finished it. No distortion of lower symmetry was looked for, except any that an order of spins or orbitals brings, so the crystal may be unstable against one.", "The hull is built from a list of measured and predicted phases of these elements, in the same method. Most of those were relaxed by a learned potential and then loosely by DFT, which in a few left the potential's cell as it was.", "In our tests the cohesive energies of 22 transition metals missed by 0.4 eV per atom on average, and a compound carries its elements' errors in proportion.", "The states at the Fermi level are averaged over about 0.1 eV.", "A label such as Pd1 counts that element's sites, in the structure's order.", "The formation energy is relative to fcc Pd (ferromagnetic in r²SCAN, unlike the real metal; the moments lower that metal by about 10 meV per Pd atom), fcc Ag and α-rhombohedral B.", "Our list of phases has no other structure of this formula, so none was compared."], "structure": {"cell": {"a": 4.842, "b": 5.559, "c": 12.624}, "sites": [["Pd", "4g", 0, 0.2567, 0], ["Pd", "4i", 0, 0, 0.1904], ["Pd", "8l", 0, 0.2486, 0.386], ["Ag", "4j", 0.5, 0, 0.3065], ["B", "4e", 0.3124, 0, 0]], "relaxed_in": "r²SCAN", "before_relaxation": {"source": "a calculated one from the Alexandria database", "space_group": "Immm", "cell": {"a": 4.876, "b": 5.634, "c": 12.727}, "sites": [["Pd", "4g", 0, 0.2566, 0], ["Pd", "4i", 0, 0, 0.1895], ["Pd", "8l", 0, 0.2485, 0.3862], ["Ag", "4j", 0.5, 0, 0.3065], ["B", "4e", 0.3128, 0, 0]]}}, "values": {"formation_energy_eV_per_atom": -0.14, "energy_above_hull_meV_per_atom": 79, "cohesive_energy_eV_per_atom": 4.38, "band_gap_eV": 0.0, "states_at_fermi_level_per_eV_per_atom": 0.29, "unenhanced_sommerfeld_coefficient_mJ_per_K2_per_mol_of_atoms": 0.68, "density_g_per_cm3": 10.64, "volume_Å3_per_atom": 14.16, "magnetic_order": "none", "dimensions_of_bonding": 3, "is_polar": false, "nearest_neighbours_Å": {"B–B": 1.82, "Pd–B": 2.08, "Pd–Ag": 2.78}, "neighbours": {"Pd1": "2 B at 2.08 Å (93° apart), 8 Pd at 2.70 to 2.85 Å and 2 Ag at 2.79 Å", "Pd2": "4 Ag (2 at 2.78 and 2 at 2.83 Å), 8 Pd (2 at 2.80, 2 at 2.83 and 4 at 2.96 Å) and 2 B at 2.84 Å", "Pd3": "2 B at 2.20 Å (49° apart), 8 Pd at 2.76 to 2.96 Å and 3 Ag (1 at 2.80 and 2 at 2.96 Å)", "Ag": "12 Pd at 2.78 to 2.96 Å [anticuboctahedron]", "B": "1 B at 1.82 Å and 8 Pd (2 at 2.08, 4 at 2.20 and 2 at 2.84 Å)"}, "shortest_distances_of_other_pairs_Å": {"Ag–Ag": 3.95}, "lowest_mixture_of_other_formulas": [{"formula": "Pd3B", "space_group": "Pnma", "share_of_atoms": 0.476, "formation_energy_eV_per_atom": -0.266, "structure_is_from": "the Materials Project"}, {"formula": "Pd6Ag2B", "space_group": "Fm-3m", "share_of_atoms": 0.429, "formation_energy_eV_per_atom": -0.199, "structure_is_from": "Alexandria"}, {"formula": "PdAg3", "space_group": "P4/mmm", "share_of_atoms": 0.095, "formation_energy_eV_per_atom": -0.075, "structure_is_by_analogy": true}], "energy_above_that_mixture_meV_per_atom": 79}, "notes_on_the_results": {"notes": ["No lower state came from starting with parallel spins.", "Its electrons could fill whole bands, but these overlap the next by at least 1.25 eV."]}, "run_times": {"relaxation_and_ground_state": ["The learned potential PET-MAD, first guess at the structure, which DFT may not use (12 atoms): 12 s on 4 vCPUs (AMD EPYC).", "r²SCAN single point, 5 runs (12 atoms): from 9 s (48 k-points, spin-polarised) to 29 s (480 k-points) on 4 vCPUs (Intel Xeon), summing to 91 s.", "r²SCAN relaxation (12 atoms, 240 k-points, 7 steps): 13 s on 16 vCPUs (Intel Xeon).", "r²SCAN single point with band energies (12 atoms, 256 k-points, bands at 207 k-points): 11 s on 16 vCPUs (Intel Xeon).", "Together these used 13 vCPU-minutes."]}}